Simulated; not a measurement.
{"formula": "Zr2IrPt", "space_group": "Amm2", "property": "optical response and colour of a metal", "method": {"name": "r²SCAN", "program": "dft", "known_error": "In our tests on 21 metals, its reflectance near 633 nm missed the measured one by 4 percentage points in the median, but by 19 to 28 in copper, TiN and AuAl₂, and in an earlier test by 38 in VN."}, "notes": ["The spectrum is that of independent particles, without local fields or spin–orbit coupling. The free electrons' damping isn't calculated, but taken as 0.1 eV. The transitions between bands are smeared by 0.1 eV, and their lifetimes, which would smooth peaks and dips, are left out.", "A reflectance is a flat surface's at normal incidence, and the colour is that of its mirror reflection in daylight. They and ε are means over polarisations. The film is free-standing and has that mean ε, and the sunlight is AM1.5G. The sphere is far smaller than the wavelength, and a value for a range is a mean over photon energy.", "The lowest plasmon is taken as the first energy at which ε₁ rises through zero with an ε₂ under 2, or under 5 if that zero is sharp. The strongest peak of energy loss can lie far higher. Over 8 eV ε₁ often grazes zero, so the plasmon can be many eV wide, and another zero could have counted. Its energy hasn't been tested against measurement."], "structure": {"cell": {"a": 4.315, "b": 3.372, "c": 10.308}, "sites": [["Zr", "2a", 0, 0, 0], ["Zr", "2b", 0.5, 0, 0.2847], ["Ir", "2a", 0, 0, 0.7381], ["Pt", "2b", 0.5, 0, 0.5532]], "relaxed_in": "r²SCAN", "starting_structure": "a calculated one from the Alexandria database"}, "values": {"unscreened_plasma_energy_of_free_electrons_eV": 4.48, "least_unscreened_plasma_energy_over_polarisations_eV": 3.75, "polarisation_of_plasmon_and_onset": "along b", "lowest_plasmon_eV": 13.72, "interband_onset_eV": null, "reflectance_percent": {"450 nm": 51, "550 nm": 52, "633 nm": 52, "650 nm": 52}, "permittivity_at_633_nm": {"ε1": 4.5, "ε2": 19}, "interband_ε2": {"0.5 eV": 69, "0.75 eV": 41, "1 eV": 37, "1.25 eV": 27, "1.5 eV": 20, "2 eV": 19, "3 eV": 17, "5 eV": 12}, "colour_CIELAB": {"L*": 77, "a*": 0, "b*": 1, "C*": 1}, "sunlight_absorbed_by_an_opaque_piece_percent": 43, "daylight_through_a_10_nm_film_percent": 23, "width_of_hyperbolic_range_eV": 0.0, "absorption_of_a_small_sphere_in_water_um2_per_um3": {"400 to 700 nm": 12, "700 to 1350 nm": 5.6}, "mean_interband_ε2_from_800_to_2500_nm": 36}, "ground_state": {"method": "r²SCAN", "program": "dft", "energy_above_hull_meV_per_atom": 11, "magnetic_order": "none"}, "notes_on_the_results": {"notes": ["The free electrons' plasma energy is 4.48 eV (4.7 along a, 4.9 along b and 3.8 along c). The plasmon is given for light polarised along b, where the crystal conducts best. That polarisation's ε₁ first rises through zero at 3.14 eV, but with an ε₂ of 12 that is too damped to count as a plasmon. The lowest zero that is sharp, or has little loss, is the plasmon at 13.72 eV.", "For light polarised along b, the ε₂ of the transitions between bands is already over 1 at 0.3 eV, the lowest energy that is looked at, so no onset is given. A clear window, in which it stays under 1 just above the plasmon, is looked for only where the plasmon lies under 5 eV.", "At 633 nm, by axis, ε is 9.6 + 17i along a, −6.7 + 20i along b and 11 + 20i along c. Depending on the polarisation, it reflects 46% along a, 61% along b and 49% along c, a contrast of 15 points.", "The absorption of a small sphere of it in water has no strong, clear peak between 0.5 and 5 eV, but rises to 44 μm² per μm³ by 5 eV. The sphere's plasmon needs ε₁ near −3.5 and a small ε₂.", "From 1.11 eV to 3.15 eV, ε₁ is negative for one polarisation and positive for another, and that is the widest of several such stretches. But to count as hyperbolic it has to be larger in size than ε₂ in both, and no such range is 0.05 eV wide. Within that stretch it comes nearest at 1.56 eV, where ε is −3.1 + 15i along a, −13 + 27i along b and 9.5 + 16i along c."]}, "run_times": {"this_property": ["r²SCAN single point with independent-particle optics (4 atoms, 756 k-points, 378-point k-mesh for the optics, 74 bands, k·p interpolation between the k-points): 57 s on 4 vCPUs (Intel Xeon)."]}}